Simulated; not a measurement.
{"formula": "Sr2RuSbO6", "space_group": "P2_1/c", "property": "magnetic ground state among collinear orders", "method": {"name": "r²SCAN", "program": "dft", "known_error": "On insulators without a U in our tests, it told rightly whether a magnet has a net moment or is an antiferromagnet in 124 of 135, missed measured ordered moments by 0.4 μB on average, and gave an order to 9 of 22 that really have none. Its competing phases and elements may have used any of our builds. Put on one zero, their energies agreed within 0.13 meV per atom in nine of ten, but about one magnetic run in fifty ended in another state."}, "notes": ["The moments are spins alone, and a site's is that within a sphere whose radius is about 0.4 of its atom's shortest bond. That holds only a third to three quarters of a 4d or 5d ion's spin.", "A label such as O2 counts that element's sites, in the structure's order.", "The values with spin–orbit coupling rest on a further run, with no atom moved and the spins started along c. All the others leave it out.", "The magnetic orders were compared without spin–orbit coupling, which is strong on Ru, and can change which is lowest."], "caution": "Some of these results are doubtful; see the notes after them.", "values": {"magnetic_order": "antiferromagnetic", "kind_of_order_is_decided_in_this_method": true, "net_moment_μB_per_formula_unit": 0.0, "site_moments_μB": {"Ru": [0.63, -0.63], "O2": [0.04, -0.04], "O3": [0.04, -0.04]}, "with_spin_orbit": {"sizes_of_spin_moments_μB": {"Ru": 0.63}}, "without_it_on_the_same_k_points": {"sizes_of_spin_moments_μB": {"Ru": 0.63}}, "list_of_orders": [{"order": "the ground state's order (spins opposed in 3/5 of the Ru–Ru pairs at 5.64 Å and none at 5.68 Å)", "energy_meV_per_magnetic_atom": -4.1}, {"order": "spins opposed in 4/5 of the Ru–Ru pairs at 5.64 Å and none at 5.68 Å", "energy_meV_per_magnetic_atom": -2.8}, {"order": "spins opposed in 2/5 of the Ru–Ru pairs at 5.64 Å and all at 5.68 Å", "energy_meV_per_magnetic_atom": -2.5}, {"order": "spins opposed in 3/5 of the Ru–Ru pairs at 5.64 Å and all at 5.68 Å", "energy_meV_per_magnetic_atom": -1.7}, {"order": "parallel spins", "energy_meV_per_magnetic_atom": 0}]}, "structure": {"cell": {"a": 5.634, "b": 5.679, "c": 9.719, "beta": 125.18}, "sites": [["Sr", "4e", 0.244, 0.0293, 0.7501], ["Ru", "2a", 0, 0, 0], ["Sb", "2d", 0.5, 0, 0.5], ["O", "4e", 0.1874, 0.205, 0.4664], ["O", "4e", 0.2582, 0.7176, 0.4672], ["O", "4e", 0.3186, 0.015, 0.253]], "relaxed_in": "r²SCAN", "starting_structure": "a calculated one from the Alexandria database"}, "ground_state": {"method": "r²SCAN", "program": "dft", "energy_above_hull_meV_per_atom": 73}, "notes_on_the_results": {"notes": ["By their coarse meshes of k-points, the list's energies can be several meV off.", "Spins are opposed in 3/5 of the Ru–Ru pairs at 5.64 Å and in none at 5.68 Å. The spins form alternating (100) layers, 4.6 Å apart.", "This is the lowest state found from nine collinear starts. The list's distances and energies, per Ru, are from rougher runs with fewer k-points, on the structure relaxed from parallel spins. With the full k-points, and relaxed only where that promised a gain, this state lies 4.1 meV per Ru below parallel spins. Relaxing this order promised next to no gain, so its structure is the one to which the parallel start relaxed. The list leaves out further states, from −1.5 up.", "Without a U, the gap in r²SCAN of a compound with moments on an open d shell can be several times too narrow."]}}